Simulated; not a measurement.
{"formula": "Hf0.5Mg0.5B2", "space_group": "P6/mmm", "property": "random alloy", "of": {"alloy": "Hf1-xMgxB2", "x": 0.5}, "method": {"name": "r²SCAN on a special quasirandom cell of 60 atoms, at 0 K and without the entropy of mixing", "program": "The DFT code, and icet 4.0 for the arrangement", "known_error": "We have no test on such alloys, and in our tests on eight alloys of two metals, the mixing energy missed the measured or fitted one by 17 meV per atom on average, and by 48 in Cu–Au."}, "notes": ["Neither end member was found to have moments, and the cell was calculated without spin.", "The distances are means over each shared site's 12 nearest atoms.", "The formation energy is relative to hcp Hf, hcp Mg and α-rhombohedral B."], "structure": {"cell": {"a": 3.108, "c": 3.503}, "sites": [[{"Hf": 0.5, "Mg": 0.5}, "1a", 0, 0, 0], ["B", "2d", "1/3", "2/3", 0.5]], "relaxed_in": "r²SCAN", "starting_structure": "one between the relaxed HfB2 and MgB2, both begun in the structure of HfB2, which is a measured one from the Crystallography Open Database"}, "values": {"mixing_energy_meV_per_atom": 45.4, "interaction_parameter_eV_per_shared_site": 0.545, "formation_energy_eV_per_atom": -0.58, "density_g_per_cm3": 6.97, "volume_Å3_per_atom": 9.77, "volume_above_vegards_law_percent": 0.6, "mean_nearest_neighbour_distances_Å": {"Hf–B": 2.5, "Mg–B": 2.51}}, "ground_state": {"method": "r²SCAN", "program": "dft", "energy_above_hull_meV_per_atom": 45}, "notes_on_the_results": {"notes": ["The mixing energy takes the end members on the cell's own k-points, and would be 45.3 meV per atom with them on their usual meshes. In our tests on small cells of metals, the k-points left errors of up to 4 meV per atom in the mixing energy.", "The structure is the supercell's average, in HfB2's symmetry, and the atoms lie up to 0.06 Å from its sites. A learned potential took the relaxation's first steps, and DFT finished it."]}, "run_times": {"this_property": ["r²SCAN single point, 10 runs (3 atoms): from 4 s (448 k-points, spin-polarised) to 43 s (3,600 k-points) on 4 vCPUs (AMD EPYC), summing to 2.0 min.", "r²SCAN single point (60 atoms, 180 k-points): 2.8 min on 16 vCPUs (AMD EPYC).", "r²SCAN relaxation, 5 runs (3 atoms): from 5 s (1,584 k-points, 5 steps) to 15 s (8,379 k-points, 5 steps) on 4 vCPUs, summing to 39 s.", "r²SCAN relaxation, 2 runs: 7 s (3 atoms, 9,196 k-points, 7 steps) and 2.6 min (60 atoms, 80 k-points, 5 steps) on 16 vCPUs (AMD EPYC).", "r²SCAN single point with band energies, 2 runs (3 atoms, bands at 500 k-points): 7 s (1,617 k-points) and 7 s (1,859 k-points) on 4 vCPUs (AMD EPYC).", "r²SCAN single point with density of states (3 atoms, 5,508 k-points): 9 s on 4 vCPUs (AMD EPYC).", "r²SCAN+SOC single point with density of states (3 atoms, 5,508 k-points): 8 s on 16 vCPUs (AMD EPYC).", "The learned potential PET-MAD, first guess at the structure, which DFT may not use (3 atoms): 12 s on 4 vCPUs (AMD EPYC).", "The learned potential PET-MAD, relaxations of the shaken end members, with the choice of their supercell (60 atoms): 32 s on 4 vCPUs (Intel Xeon).", "icet and the learned potential PET-MAD, search for a special quasirandom structure, and its relaxation to start DFT from (60 atoms): 21 s on 4 vCPUs (Intel Xeon).", "Together these used 1.8 vCPU-hours.", "Of these, the runs added for a random alloy's supercell (methods run: r²SCAN, a learned potential) used 1.7 vCPU-hours.", "A calculation may also rest on runs that weren't added for it.", "Its runs, timed or not, include those on its pure end members."]}}